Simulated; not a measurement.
{"material": "amorphous Zn₀.₈Ta₀.₂O₁.₃ on InSb", "family": "amorphous insulators on silicon, germanium and other cubic channels", "design": {"channel": "InSb", "host": "Zn", "guest": "Ta", "share": 0.2, "nitrogen": 0}, "what": "one periodic stack of amorphous Zn₀.₈Ta₀.₂O₁.₃ and InSb(001), with two interfaces", "formula": "In48Ta18Zn72O129Sb40", "method": "A stack is periodic, with two abrupt interfaces on InSb(001), and has no native oxide, interlayer, hydrogen or fixed charge. Both of the channel's faces end in In. The insulator has just enough extra anions to take the electrons of the faces' cut bonds. The insulator was melted and quenched between the faces by the learned potential PET-MAD, with every mass set to 25 u, under restraints that keep the channel whole, its back bonds free of anions, the anions apart and the film unpolarised. Then r²SCAN relaxed it for up to about eight steps at one k-point, with the channel's inner planes held, and lined up the two sides by the potentials at their atoms. The insulator's edges are medians over 6 cells of the glass alone, which PET-MAD quenched and r²SCAN relaxed. They are from PBE0 with 1/ε∞ of exact exchange, in one snapshot of PET-MAD's zero-point and 300 K vibrations. The channel's edges are HSE06's at r²SCAN's lattice, with the valence edge raised as spin–orbit coupling raises r²SCAN's. The code is our DFT code, but for the channel's lattice and spin–orbit shift and the glass's ε∞, which are VASP's.", "check_against_measurements": {"summary": "This method failed its check, against internal photoemission from one group on 12 channels and photoemission from seven groups on silicon. Between channels, a change in the insulator's conduction edge over the channel's valence edge was 0.68 eV off (root mean square), where 0.5 was allowed and predicting no change gives 0.70. A change of insulator was 0.69 eV off for electrons, against 0.64, and 0.87 for holes, against 0.92. Without silica, both were about twice as far off as predicting no change. Against internal photoemission, the conduction edges of insulators other than silica lay 0.5 eV too low on silicon, on average, and 0.5 eV too high on germanium. Barriers for holes were 0.7 eV too high on average, and Al₂O₃'s and HfO₂'s on silicon 0.9 to 2.3 eV too high. Nine of the alloy channels weren't compared, SiGe among them. The channel's gap, which the barrier for electrons subtracts, is unchecked, as are the density, the permittivity and the bonds.", "properties": {}}, "caveats": ["The potential feels no long-range field, and it sets where the ions near the interface end up, and so the interface's dipole. Melting eight pairs again in r²SCAN moved their mean barriers by up to 0.7 eV, and the standard errors leave that out.", "A stack has a gap if r²SCAN gives it over 0.3 eV at its one k-point. The others are averaged in, and the mean is unsound if they are the majority.", "By our own rule, a cell is partly crystallised if its cations' strongest Bragg peak is over half a perfect crystal's. Glassy ones have 0.15 to 0.4 of it, and some lie between.", "The hybrid's gaps of these glasses can miss those of real films by about 2 eV either way. Silica's is 9.9 eV against a measured 8.9 (Afanas'ev and Stesmans, 2000)."], "caution": "Some of these results are doubtful; see the notes after them.", "this_stack": {"electron_barrier_ev": 1.218, "hole_barrier_ev": 3.033, "r2scan_gap_at_one_k_point_ev": 0.962}, "mean_of_all_stacks": {"electron_barrier_ev": 1.442, "hole_barrier_ev": 2.807, "percent_with_a_gap": 100.0}, "partly_crystallised": false, "strongest_bragg_peak_of_the_cations": 0.113, "mean_atom_of_the_channel_faces": {"bonds_to_insulator_anions": 2.625, "bonds_to_insulator_cations": 0.312, "bonds_along_the_face": 0.0, "share_with_under_four_bonds": 0.0}, "largest_force_left_ev_angstrom": 0.131, "quench_ps": 15.3, "structure_from_learned_potential": {"lattice_angstrom": [[13.113, 0.0, 0.0], [0.0, 13.113, 0.0], [0.0, 0.0, 34.642]], "sites_fractional": [["In", 0.9936, 0.0122, 0.4782], ["In", 0.3065, 0.2413, 0.4869], ["In", 0.0487, 0.4955, 0.4607], ["In", 0.2096, 0.7269, 0.4647], ["In", 0.5476, 0.0301, 0.473], ["In", 0.7315, 0.2553, 0.4702], ["In", 0.4614, 0.4827, 0.4796], ["In", 0.815, 0.755, 0.4809], ["Sb", 0.1643, 0.3533, 0.4225], ["Sb", 0.3912, 0.1247, 0.4269], ["Sb", 0.115, 0.8883, 0.4259], ["Sb", 0.3714, 0.625, 0.4258], ["Sb", 0.6145, 0.3929, 0.4274], ["Sb", 0.8747, 0.1363, 0.4263], ["Sb", 0.6441, 0.8671, 0.4298], ["Sb", 0.8914, 0.6166, 0.4264], ["In", 0.0068, 0.2577, 0.3797], ["In", 0.2542, 0.003, 0.3795], ["In", 0.0005, 0.7533, 0.3781], ["In", 0.2533, 0.5019, 0.3765], ["In", 0.5066, 0.2574, 0.3788], ["In", 0.7515, 0.0007, 0.3805], ["In", 0.5067, 0.7586, 0.3812], ["In", 0.7501, 0.5018, 0.3792], ["Sb", 0.125, 0.125, 0.3312], ["Sb", 0.375, 0.375, 0.3312], ["Sb", 0.125, 0.625, 0.3312], ["Sb", 0.375, 0.875, 0.3312], ["Sb", 0.625, 0.125, 0.3312], ["Sb", 0.875, 0.375, 0.3312], ["Sb", 0.625, 0.625, 0.3312], ["Sb", 0.875, 0.875, 0.3312], ["In", 0.0, 0.0, 0.2839], ["In", 0.25, 0.25, 0.2839], ["In", 0.0, 0.5, 0.2839], ["In", 0.25, 0.75, 0.2839], ["In", 0.5, 0.0, 0.2839], ["In", 0.75, 0.25, 0.2839], ["In", 0.5, 0.5, 0.2839], ["In", 0.75, 0.75, 0.2839], ["Sb", 0.125, 0.375, 0.2366], ["Sb", 0.375, 0.125, 0.2366], ["Sb", 0.125, 0.875, 0.2366], ["Sb", 0.375, 0.625, 0.2366], ["Sb", 0.625, 0.375, 0.2366], ["Sb", 0.875, 0.125, 0.2366], ["Sb", 0.625, 0.875, 0.2366], ["Sb", 0.875, 0.625, 0.2366], ["In", 0.0, 0.25, 0.1893], ["In", 0.25, 0.0, 0.1893], ["In", 0.0, 0.75, 0.1893], ["In", 0.25, 0.5, 0.1893], ["In", 0.5, 0.25, 0.1893], ["In", 0.75, 0.0, 0.1893], ["In", 0.5, 0.75, 0.1893], ["In", 0.75, 0.5, 0.1893], ["Sb", 0.125, 0.125, 0.1419], ["Sb", 0.375, 0.375, 0.1419], ["Sb", 0.125, 0.625, 0.1419], ["Sb", 0.375, 0.875, 0.1419], ["Sb", 0.625, 0.125, 0.1419], ["Sb", 0.875, 0.375, 0.1419], ["Sb", 0.625, 0.625, 0.1419], ["Sb", 0.875, 0.875, 0.1419], ["In", 0.0047, 0.9943, 0.0939], ["In", 0.2535, 0.2465, 0.0961], ["In", 0.988, 0.5115, 0.0928], ["In", 0.246, 0.7534, 0.0924], ["In", 0.4971, 0.0027, 0.0938], ["In", 0.7519, 0.25, 0.095], ["In", 0.4943, 0.5068, 0.0953], ["In", 0.7454, 0.7561, 0.0937], ["Sb", 0.1272, 0.3795, 0.0538], ["Sb", 0.3881, 0.1407, 0.0482], ["Sb", 0.1126, 0.8664, 0.0419], ["Sb", 0.3907, 0.6462, 0.0464], ["Sb", 0.6303, 0.3866, 0.0517], ["Sb", 0.8919, 0.1375, 0.0477], ["Sb", 0.6326, 0.8903, 0.0451], ["Sb", 0.8661, 0.6419, 0.0421], ["In", 0.0446, 0.2392, 0.0017], ["In", 0.2351, 0.0263, 0.0123], ["In", 0.9733, 0.7553, 0.9812], ["In", 0.2893, 0.4775, 0.0167], ["In", 0.5141, 0.2802, 0.9984], ["In", 0.786, 0.003, 0.0002], ["In", 0.5329, 0.7605, 0.9911], ["In", 0.7011, 0.543, 0.0018], ["Ta", 0.4414, 0.0942, 0.767], ["Zn", 0.377, 0.2835, 0.7054], ["Zn", 0.0366, 0.2296, 0.7005], ["O", 0.4844, 0.2748, 0.8317], ["O", 0.612, 0.8697, 0.803], ["Zn", 0.9135, 0.6536, 0.842], ["O", 0.3612, 0.5317, 0.5271], ["O", 0.1604, 0.2995, 0.8151], ["Zn", 0.232, 0.9648, 0.7828], ["Zn", 0.7006, 0.5865, 0.5271], ["Zn", 0.0281, 0.8989, 0.8312], ["Zn", 0.8389, 0.2882, 0.7078], ["Zn", 0.9762, 0.9628, 0.9308], ["O", 0.9833, 0.5163, 0.5611], ["O", 0.3316, 0.8428, 0.8899], ["Zn", 0.5838, 0.3798, 0.6784], ["Zn", 0.2464, 0.0934, 0.6945], ["O", 0.184, 0.6841, 0.7588], ["O", 0.3277, 0.1822, 0.7413], ["O", 0.6497, 0.9845, 0.524], ["Zn", 0.9603, 0.9329, 0.5633], ["O", 0.9904, 0.0107, 0.6887], ["O", 0.2606, 0.9323, 0.5659], ["O", 0.7441, 0.4505, 0.8122], ["O", 0.8695, 0.7513, 0.622], ["Zn", 0.2335, 0.6, 0.535], ["O", 0.9574, 0.1667, 0.745], ["O", 0.3964, 0.6667, 0.7668], ["O", 0.8144, 0.9078, 0.5728], ["O", 0.055, 0.8413, 0.938], ["O", 0.1331, 0.1004, 0.5911], ["O", 0.4586, 0.4008, 0.7024], ["Zn", 0.194, 0.2956, 0.8689], ["O", 0.6964, 0.3356, 0.7143], ["O", 0.5377, 0.5349, 0.8161], ["O", 0.5302, 0.9845, 0.9231], ["Zn", 0.0822, 0.7637, 0.8945], ["O", 0.6834, 0.3116, 0.8661], ["Zn", 0.41, 0.1924, 0.8777], ["O", 0.4118, 0.053, 0.6096], ["O", 0.2573, 0.7501, 0.5224], ["Zn", 0.4544, 0.6411, 0.8487], ["Ta", 0.7793, 0.7601, 0.5794], ["Zn", 0.6615, 0.8393, 0.7514], ["Zn", 0.8016, 0.0375, 0.6097], ["O", 0.3649, 0.0505, 0.8845], ["O", 0.5157, 0.177, 0.5707], ["O", 0.6994, 0.7515, 0.526], ["O", 0.6086, 0.1816, 0.4994], ["O", 0.7414, 0.6046, 0.5843], ["O", 0.1143, 0.2895, 0.7446], ["O", 0.8005, 0.0232, 0.8011], ["Zn", 0.8784, 0.1796, 0.5489], ["O", 0.6563, 0.4921, 0.6532], ["Zn", 0.6102, 0.5175, 0.5994], ["O", 0.6478, 0.7933, 0.9475], ["Ta", 0.3925, 0.9436, 0.9224], ["Zn", 0.8641, 0.9147, 0.7698], ["Zn", 0.6445, 0.1161, 0.5495], ["Zn", 0.7903, 0.9658, 0.5178], ["Zn", 0.0297, 0.1096, 0.8626], ["O", 0.1931, 0.6623, 0.911], ["O", 0.0925, 0.7069, 0.5829], ["Ta", 0.8961, 0.4101, 0.5376], ["Ta", 0.4437, 0.1935, 0.6214], ["O", 0.982, 0.2807, 0.5642], ["Zn", 0.5504, 0.6318, 0.7671], ["O", 0.2008, 0.9825, 0.6555], ["Zn", 0.4251, 0.0588, 0.5525], ["Zn", 0.1703, 0.8835, 0.6985], ["O", 0.3063, 0.2642, 0.9063], ["Ta", 0.02, 0.2708, 0.7874], ["O", 0.8124, 0.503, 0.5138], ["O", 0.8427, 0.3659, 0.9015], ["O", 0.003, 0.9117, 0.777], ["O", 0.3815, 0.3672, 0.9889], ["O", 0.5255, 0.1656, 0.7345], ["Ta", 0.0544, 0.0419, 0.6402], ["Zn", 0.2906, 0.7407, 0.6603], ["O", 0.4535, 0.955, 0.5157], ["O", 0.9751, 0.3638, 0.8286], ["Zn", 0.2351, 0.268, 0.6418], ["O", 0.1777, 0.0018, 0.7342], ["Ta", 0.4058, 0.8118, 0.7492], ["O", 0.2154, 0.328, 0.5229], ["O", 0.7741, 0.1437, 0.7113], ["O", 0.2799, 0.4912, 0.746], ["Ta", 0.1771, 0.0515, 0.5449], ["O", 0.415, 0.8148, 0.9551], ["O", 0.085, 0.9328, 0.5303], ["O", 0.8698, 0.8884, 0.9703], ["O", 0.0286, 0.7488, 0.8442], ["Zn", 0.2888, 0.534, 0.8715], ["Zn", 0.8079, 0.1393, 0.7665], ["O", 0.114, 0.6132, 0.4977], ["O", 0.3371, 0.8594, 0.7931], ["O", 0.302, 0.0116, 0.9555], ["O", 0.7995, 0.2936, 0.5242], ["Zn", 0.5553, 0.5971, 0.9197], ["O", 0.1764, 0.9263, 0.8344], ["Zn", 0.1359, 0.6398, 0.7061], ["O", 0.2188, 0.477, 0.9598], ["O", 0.7639, 0.4872, 0.95], ["O", 0.9388, 0.1193, 0.6225], ["O", 0.1587, 0.1455, 0.8827], ["O", 0.2313, 0.5184, 0.5849], ["Zn", 0.6595, 0.7877, 0.8437], ["O", 0.7611, 0.8527, 0.8764], ["O", 0.6312, 0.5426, 0.7366], ["O", 0.9397, 0.6099, 0.7906], ["O", 0.7998, 0.5997, 0.8675], ["O", 0.4791, 0.7695, 0.5519], ["O", 0.3123, 0.6697, 0.8368], ["O", 0.708, 0.2296, 0.7962], ["Ta", 0.769, 0.8352, 0.9297], ["Zn", 0.2252, 0.1417, 0.9328], ["O", 0.7173, 0.7018, 0.6852], ["O", 0.175, 0.4423, 0.8871], ["O", 0.1577, 0.1431, 0.9815], ["O", 0.8876, 0.7274, 0.5389], ["Zn", 0.9323, 0.5001, 0.7559], ["O", 0.0463, 0.6102, 0.9686], ["Zn", 0.0314, 0.034, 0.7466], ["O", 0.9003, 0.1838, 0.8714], ["O", 0.8449, 0.5171, 0.7073], ["Zn", 0.9681, 0.4732, 0.6764], ["O", 0.0597, 0.516, 0.7185], ["O", 0.3502, 0.2946, 0.6025], ["Zn", 0.5068, 0.7587, 0.609], ["O", 0.3143, 0.8174, 0.7092], ["Ta", 0.1186, 0.5501, 0.9297], ["O", 0.4057, 0.59, 0.9031], ["O", 0.7519, 0.1599, 0.5837], ["Zn", 0.3153, 0.9438, 0.6214], ["Zn", 0.3123, 0.3709, 0.9417], ["Zn", 0.3499, 0.4904, 0.6938], ["O", 0.6542, 0.7895, 0.6064], ["O", 0.1298, 0.172, 0.6641], ["Zn", 0.833, 0.0396, 0.857], ["Zn", 0.0633, 0.4709, 0.8475], ["O", 0.5481, 0.1815, 0.8936], ["O", 0.5673, 0.5596, 0.5136], ["O", 0.7597, 0.9622, 0.652], ["O", 0.538, 0.0924, 0.8092], ["O", 0.2822, 0.5965, 0.667], ["Zn", 0.463, 0.4119, 0.8218], ["Ta", 0.6183, 0.2065, 0.8393], ["O", 0.8737, 0.8992, 0.4807], ["O", 0.7774, 0.8947, 0.7286], ["Zn", 0.8695, 0.5475, 0.6037], ["Ta", 0.7143, 0.5657, 0.6951], ["Zn", 0.2737, 0.8112, 0.8402], ["Zn", 0.8611, 0.5687, 0.9191], ["O", 0.0273, 0.9173, 0.6138], ["Zn", 0.7471, 0.8223, 0.6584], ["O", 0.8539, 0.715, 0.9358], ["O", 0.3008, 0.1185, 0.531], ["O", 0.4819, 0.5999, 0.604], ["O", 0.1037, 0.1267, 0.5061], ["O", 0.9001, 0.3504, 0.7589], ["Ta", 0.6951, 0.3831, 0.9183], ["O", 0.1264, 0.7589, 0.6729], ["Zn", 0.0981, 0.553, 0.6017], ["Ta", 0.68, 0.5649, 0.8377], ["O", 0.9098, 0.0516, 0.5303], ["Zn", 0.5851, 0.8511, 0.5303], ["O", 0.9263, 0.0954, 0.9437], ["Zn", 0.344, 0.7146, 0.9213], ["Zn", 0.0198, 0.7578, 0.6304], ["Zn", 0.0097, 0.6526, 0.5376], ["O", 0.0328, 0.1414, 0.8087], ["O", 0.5418, 0.7696, 0.7365], ["Zn", 0.8342, 0.3628, 0.8456], ["O", 0.0005, 0.5471, 0.8945], ["O", 0.5753, 0.6109, 0.9741], ["O", 0.6035, 0.3838, 0.575], ["Zn", 0.6374, 0.1915, 0.7018], ["Zn", 0.7213, 0.3081, 0.5844], ["O", 0.6876, 0.6703, 0.802], ["O", 0.9911, 0.3795, 0.4977], ["O", 0.3507, 0.1727, 0.6652], ["Zn", 0.3432, 0.5666, 0.6165], ["O", 0.6313, 0.4898, 0.8887], ["Zn", 0.5399, 0.2992, 0.5362], ["O", 0.9837, 0.2966, 0.9514], ["Zn", 0.158, 0.8182, 0.5581], ["Zn", 0.2422, 0.22, 0.783], ["O", 0.6904, 0.0867, 0.8647], ["O", 0.3358, 0.4765, 0.8222], ["Zn", 0.0677, 0.6763, 0.7918], ["Ta", 0.6273, 0.0973, 0.9282], ["O", 0.9474, 0.3234, 0.6708], ["Zn", 0.6561, 0.9976, 0.8162], ["O", 0.7396, 0.2176, 0.934], ["O", 0.423, 0.3415, 0.5085], ["Zn", 0.166, 0.4148, 0.722], ["Zn", 0.939, 0.2771, 0.6176], ["Zn", 0.7264, 0.3689, 0.7669], ["Zn", 0.3134, 0.3995, 0.5538], ["Ta", 0.885, 0.2222, 0.9234], ["O", 0.7304, 0.9935, 0.9405], ["O", 0.3129, 0.091, 0.8036], ["O", 0.2529, 0.3671, 0.6813], ["O", 0.3769, 0.8109, 0.6265], ["O", 0.5892, 0.355, 0.9509], ["O", 0.5777, 0.1412, 0.9743], ["O", 0.9615, 0.9772, 0.8726], ["O", 0.5873, 0.6767, 0.8698], ["Ta", 0.2718, 0.5826, 0.7874], ["Zn", 0.2442, 0.0486, 0.8532], ["O", 0.5563, 0.2358, 0.6525], ["Zn", 0.4684, 0.624, 0.5459], ["O", 0.1466, 0.5528, 0.8141], ["Zn", 0.3633, 0.8483, 0.5349], ["Zn", 0.0838, 0.273, 0.5232], ["O", 0.9872, 0.5698, 0.6366], ["O", 0.8413, 0.3931, 0.5945], ["Zn", 0.8305, 0.0116, 0.6952], ["O", 0.443, 0.9664, 0.7451]]}, "structure_after_r2scan": {"lattice_angstrom": [[13.113, 0.0, 0.0], [0.0, 13.113, 0.0], [0.0, 0.0, 34.642]], "sites_fractional": [["In", 0.9875, 0.9956, 0.4782], ["In", 0.3017, 0.2205, 0.4875], ["In", 0.043, 0.478, 0.4612], ["In", 0.2044, 0.7111, 0.4652], ["In", 0.544, 0.0111, 0.4736], ["In", 0.7255, 0.2391, 0.4706], ["In", 0.4572, 0.464, 0.4799], ["In", 0.8107, 0.7384, 0.4808], ["Sb", 0.1641, 0.3425, 0.4223], ["Sb", 0.3907, 0.1115, 0.4271], ["Sb", 0.1152, 0.8775, 0.4271], ["Sb", 0.3695, 0.6138, 0.4272], ["Sb", 0.6128, 0.3812, 0.4279], ["Sb", 0.8731, 0.1272, 0.4272], ["Sb", 0.6441, 0.8559, 0.429], ["Sb", 0.8901, 0.6045, 0.426], ["In", 0.0018, 0.253, 0.3798], ["In", 0.2502, 0.9974, 0.3797], ["In", 0.9969, 0.7482, 0.3784], ["In", 0.2482, 0.4966, 0.3766], ["In", 0.5003, 0.2503, 0.3789], ["In", 0.7485, 0.9968, 0.3803], ["In", 0.5003, 0.7521, 0.3813], ["In", 0.7452, 0.4957, 0.3791], ["Sb", 0.125, 0.125, 0.3312], ["Sb", 0.375, 0.375, 0.3312], ["Sb", 0.125, 0.625, 0.3312], ["Sb", 0.375, 0.875, 0.3312], ["Sb", 0.625, 0.125, 0.3312], ["Sb", 0.875, 0.375, 0.3312], ["Sb", 0.625, 0.625, 0.3312], ["Sb", 0.875, 0.875, 0.3312], ["In", 0.0, 0.0, 0.2839], ["In", 0.25, 0.25, 0.2839], ["In", 0.0, 0.5, 0.2839], ["In", 0.25, 0.75, 0.2839], ["In", 0.5, 0.0, 0.2839], ["In", 0.75, 0.25, 0.2839], ["In", 0.5, 0.5, 0.2839], ["In", 0.75, 0.75, 0.2839], ["Sb", 0.125, 0.375, 0.2366], ["Sb", 0.375, 0.125, 0.2366], ["Sb", 0.125, 0.875, 0.2366], ["Sb", 0.375, 0.625, 0.2366], ["Sb", 0.625, 0.375, 0.2366], ["Sb", 0.875, 0.125, 0.2366], ["Sb", 0.625, 0.875, 0.2366], ["Sb", 0.875, 0.625, 0.2366], ["In", 0.0, 0.25, 0.1893], ["In", 0.25, 0.0, 0.1893], ["In", 0.0, 0.75, 0.1893], ["In", 0.25, 0.5, 0.1893], ["In", 0.5, 0.25, 0.1893], ["In", 0.75, 0.0, 0.1893], ["In", 0.5, 0.75, 0.1893], ["In", 0.75, 0.5, 0.1893], ["Sb", 0.125, 0.125, 0.1419], ["Sb", 0.375, 0.375, 0.1419], ["Sb", 0.125, 0.625, 0.1419], ["Sb", 0.375, 0.875, 0.1419], ["Sb", 0.625, 0.125, 0.1419], ["Sb", 0.875, 0.375, 0.1419], ["Sb", 0.625, 0.625, 0.1419], ["Sb", 0.875, 0.875, 0.1419], ["In", 0.0042, 0.9936, 0.0935], ["In", 0.2519, 0.2473, 0.0961], ["In", 0.989, 0.5091, 0.0931], ["In", 0.246, 0.7529, 0.0926], ["In", 0.4979, 0.002, 0.094], ["In", 0.7541, 0.2479, 0.095], ["In", 0.4943, 0.5064, 0.0957], ["In", 0.7467, 0.7539, 0.0938], ["Sb", 0.1213, 0.3736, 0.0518], ["Sb", 0.3829, 0.1351, 0.0474], ["Sb", 0.1091, 0.8597, 0.0412], ["Sb", 0.3848, 0.6385, 0.0451], ["Sb", 0.6247, 0.3786, 0.0521], ["Sb", 0.886, 0.1303, 0.0457], ["Sb", 0.6248, 0.8799, 0.0446], ["Sb", 0.8615, 0.6325, 0.0415], ["In", 0.0379, 0.2308, 0.0001], ["In", 0.2309, 0.0181, 0.0122], ["In", 0.968, 0.7433, 0.9815], ["In", 0.2836, 0.4697, 0.0148], ["In", 0.5076, 0.2714, 0.9989], ["In", 0.7779, 0.9886, 0.0016], ["In", 0.5272, 0.7457, 0.9908], ["In", 0.6966, 0.53, 0.0014], ["Ta", 0.4293, 0.0754, 0.7677], ["Zn", 0.3748, 0.2578, 0.706], ["Zn", 0.0282, 0.2102, 0.7002], ["O", 0.4763, 0.2581, 0.8327], ["O", 0.5987, 0.8508, 0.8049], ["Zn", 0.9167, 0.6269, 0.8469], ["O", 0.3556, 0.5116, 0.5271], ["O", 0.1491, 0.2806, 0.8148], ["Zn", 0.2196, 0.9448, 0.7831], ["Zn", 0.697, 0.5673, 0.526], ["Zn", 0.0193, 0.8822, 0.8319], ["Zn", 0.8283, 0.2603, 0.7082], ["Zn", 0.9719, 0.9496, 0.9317], ["O", 0.9766, 0.4975, 0.5613], ["O", 0.3247, 0.8282, 0.8899], ["Zn", 0.5765, 0.3572, 0.6772], ["Zn", 0.2374, 0.073, 0.6952], ["O", 0.1731, 0.665, 0.7591], ["O", 0.3121, 0.1601, 0.7408], ["O", 0.6435, 0.9651, 0.5249], ["Zn", 0.9536, 0.9132, 0.5631], ["O", 0.9794, 0.9884, 0.6892], ["O", 0.2558, 0.9118, 0.5665], ["O", 0.7359, 0.4356, 0.8113], ["O", 0.862, 0.7291, 0.622], ["Zn", 0.2272, 0.5782, 0.5345], ["O", 0.9443, 0.1475, 0.7449], ["O", 0.3855, 0.6492, 0.7657], ["O", 0.8081, 0.8867, 0.5729], ["O", 0.0503, 0.8278, 0.9384], ["O", 0.1253, 0.0779, 0.5921], ["O", 0.4499, 0.378, 0.7004], ["Zn", 0.1838, 0.2788, 0.8688], ["O", 0.6879, 0.3136, 0.7143], ["O", 0.5295, 0.5207, 0.8157], ["O", 0.5218, 0.9741, 0.9255], ["Zn", 0.0784, 0.7512, 0.895], ["O", 0.6788, 0.2946, 0.8652], ["Zn", 0.4036, 0.1774, 0.8787], ["O", 0.4052, 0.0311, 0.6102], ["O", 0.2511, 0.7296, 0.5231], ["Zn", 0.4473, 0.6238, 0.8492], ["Ta", 0.7734, 0.7385, 0.579], ["Zn", 0.6538, 0.8147, 0.7546], ["Zn", 0.794, 0.0155, 0.6101], ["O", 0.3613, 0.0338, 0.8834], ["O", 0.5073, 0.1546, 0.5703], ["O", 0.6936, 0.731, 0.5252], ["O", 0.6047, 0.1616, 0.4993], ["O", 0.7361, 0.5835, 0.584], ["O", 0.1023, 0.2709, 0.7445], ["O", 0.7902, 0.0006, 0.8021], ["Zn", 0.8729, 0.1602, 0.5495], ["O", 0.6509, 0.4695, 0.6528], ["Zn", 0.6045, 0.496, 0.5984], ["O", 0.6425, 0.7815, 0.9478], ["Ta", 0.3855, 0.9295, 0.9229], ["Zn", 0.8554, 0.8918, 0.7711], ["Zn", 0.6378, 0.0966, 0.5501], ["Zn", 0.7837, 0.9466, 0.5179], ["Zn", 0.0197, 0.0929, 0.862], ["O", 0.1849, 0.6444, 0.9102], ["O", 0.0848, 0.6874, 0.5839], ["Ta", 0.8912, 0.3914, 0.5375], ["Ta", 0.437, 0.172, 0.6213], ["O", 0.9767, 0.2611, 0.5644], ["Zn", 0.5379, 0.6113, 0.7663], ["O", 0.1917, 0.9608, 0.6561], ["Zn", 0.4162, 0.0354, 0.5531], ["Zn", 0.1602, 0.8626, 0.6989], ["O", 0.2967, 0.2489, 0.9059], ["Ta", 0.0088, 0.25, 0.7869], ["O", 0.8086, 0.4832, 0.5125], ["O", 0.8363, 0.3517, 0.9011], ["O", 0.9942, 0.8915, 0.7776], ["O", 0.377, 0.3607, 0.9873], ["O", 0.5062, 0.1558, 0.7346], ["Ta", 0.0455, 0.0208, 0.6412], ["Zn", 0.2842, 0.7169, 0.6618], ["O", 0.4476, 0.9348, 0.5151], ["O", 0.9649, 0.3431, 0.8281], ["Zn", 0.2292, 0.2462, 0.6422], ["O", 0.166, 0.9811, 0.7346], ["Ta", 0.3976, 0.7954, 0.7487], ["O", 0.2106, 0.3065, 0.5232], ["O", 0.7595, 0.1178, 0.7126], ["O", 0.2717, 0.4723, 0.7455], ["Ta", 0.1699, 0.03, 0.5458], ["O", 0.4094, 0.8004, 0.9545], ["O", 0.0793, 0.9111, 0.5314], ["O", 0.8644, 0.8773, 0.9702], ["O", 0.0235, 0.7334, 0.845], ["Zn", 0.2742, 0.5229, 0.8698], ["Zn", 0.7951, 0.1158, 0.7675], ["O", 0.1081, 0.5959, 0.4978], ["O", 0.3279, 0.8414, 0.7924], ["O", 0.2932, 0.9983, 0.9549], ["O", 0.7926, 0.2745, 0.5249], ["Zn", 0.5466, 0.5777, 0.9195], ["O", 0.1685, 0.9088, 0.8349], ["Zn", 0.1138, 0.6231, 0.7084], ["O", 0.209, 0.4623, 0.9584], ["O", 0.7568, 0.4725, 0.9493], ["O", 0.9316, 0.0994, 0.6232], ["O", 0.1505, 0.127, 0.8819], ["O", 0.2231, 0.4981, 0.5842], ["Zn", 0.6521, 0.7723, 0.8458], ["O", 0.7539, 0.8457, 0.8766], ["O", 0.6185, 0.5227, 0.7357], ["O", 0.9361, 0.5852, 0.7943], ["O", 0.7891, 0.5865, 0.8678], ["O", 0.473, 0.7499, 0.5518], ["O", 0.3061, 0.6532, 0.8363], ["O", 0.698, 0.2112, 0.7957], ["Ta", 0.7632, 0.824, 0.9301], ["Zn", 0.2129, 0.1281, 0.9324], ["O", 0.7052, 0.6799, 0.684], ["O", 0.1624, 0.4251, 0.8861], ["O", 0.1534, 0.1348, 0.9818], ["O", 0.882, 0.7087, 0.5385], ["Zn", 0.9204, 0.4809, 0.7578], ["O", 0.0322, 0.5937, 0.9656], ["Zn", 0.0203, 0.0148, 0.7472], ["O", 0.8912, 0.1675, 0.8702], ["O", 0.8347, 0.4997, 0.7093], ["Zn", 0.9556, 0.4506, 0.6783], ["O", 0.0478, 0.4955, 0.7201], ["O", 0.3441, 0.2741, 0.6025], ["Zn", 0.4985, 0.7371, 0.6089], ["O", 0.3049, 0.8, 0.7089], ["Ta", 0.1082, 0.5327, 0.928], ["O", 0.397, 0.5741, 0.9027], ["O", 0.7463, 0.1383, 0.5841], ["Zn", 0.3085, 0.9221, 0.6225], ["Zn", 0.3045, 0.3564, 0.941], ["Zn", 0.3394, 0.4656, 0.6923], ["O", 0.6468, 0.7692, 0.6054], ["O", 0.1212, 0.1499, 0.6648], ["Zn", 0.8209, 0.0139, 0.8586], ["Zn", 0.0542, 0.4502, 0.845], ["O", 0.5421, 0.1688, 0.8948], ["O", 0.5626, 0.5348, 0.5161], ["O", 0.7512, 0.9397, 0.6523], ["O", 0.5292, 0.076, 0.8085], ["O", 0.2797, 0.5736, 0.6645], ["Zn", 0.4572, 0.3961, 0.8223], ["Ta", 0.6103, 0.1893, 0.8396], ["O", 0.8678, 0.8829, 0.4803], ["O", 0.7681, 0.8699, 0.7303], ["Zn", 0.8625, 0.5248, 0.6044], ["Ta", 0.7042, 0.5447, 0.695], ["Zn", 0.2684, 0.7947, 0.8404], ["Zn", 0.8514, 0.5577, 0.9199], ["O", 0.0179, 0.897, 0.6144], ["Zn", 0.7345, 0.7999, 0.6571], ["O", 0.8481, 0.7039, 0.9353], ["O", 0.2933, 0.0967, 0.531], ["O", 0.4767, 0.5788, 0.6038], ["O", 0.0965, 0.1061, 0.507], ["O", 0.8884, 0.3295, 0.7592], ["Ta", 0.688, 0.3683, 0.9176], ["O", 0.1149, 0.7374, 0.6742], ["Zn", 0.0913, 0.5331, 0.6027], ["Ta", 0.6736, 0.5507, 0.837], ["O", 0.9028, 0.032, 0.5305], ["Zn", 0.5801, 0.8322, 0.5318], ["O", 0.9252, 0.0836, 0.9424], ["Zn", 0.3379, 0.6998, 0.9209], ["Zn", 0.0115, 0.7411, 0.6306], ["Zn", 0.0045, 0.634, 0.5381], ["O", 0.0269, 0.1192, 0.8072], ["O", 0.5329, 0.751, 0.7369], ["Zn", 0.8246, 0.3456, 0.845], ["O", 0.99, 0.5355, 0.8912], ["O", 0.5713, 0.597, 0.9733], ["O", 0.5954, 0.3599, 0.5763], ["Zn", 0.6244, 0.1699, 0.7034], ["Zn", 0.7157, 0.2871, 0.5835], ["O", 0.68, 0.6559, 0.8014], ["O", 0.9857, 0.3592, 0.4976], ["O", 0.3433, 0.151, 0.665], ["Zn", 0.3382, 0.5437, 0.6146], ["O", 0.6212, 0.4716, 0.8875], ["Zn", 0.5326, 0.278, 0.5364], ["O", 0.9837, 0.2841, 0.9479], ["Zn", 0.1541, 0.7973, 0.5595], ["Zn", 0.2295, 0.2, 0.7827], ["O", 0.68, 0.0697, 0.8642], ["O", 0.3287, 0.4597, 0.8217], ["Zn", 0.0613, 0.6596, 0.7946], ["Ta", 0.6204, 0.0859, 0.9302], ["O", 0.9353, 0.3011, 0.6714], ["Zn", 0.6442, 0.9789, 0.8173], ["O", 0.7352, 0.2034, 0.9338], ["O", 0.4179, 0.3218, 0.5081], ["Zn", 0.1568, 0.3964, 0.7219], ["Zn", 0.9321, 0.2569, 0.6178], ["Zn", 0.7195, 0.3495, 0.7667], ["Zn", 0.3088, 0.3783, 0.5538], ["Ta", 0.8804, 0.2091, 0.9221], ["O", 0.724, 0.9822, 0.9413], ["O", 0.3043, 0.0716, 0.8034], ["O", 0.2416, 0.3453, 0.6815], ["O", 0.369, 0.7885, 0.6272], ["O", 0.5842, 0.3401, 0.9509], ["O", 0.5749, 0.1295, 0.9766], ["O", 0.9535, 0.9603, 0.8731], ["O", 0.5802, 0.6602, 0.87], ["Ta", 0.2653, 0.5643, 0.7866], ["Zn", 0.2383, 0.0291, 0.854], ["O", 0.5501, 0.2121, 0.6527], ["Zn", 0.4623, 0.605, 0.5459], ["O", 0.1424, 0.5366, 0.8155], ["Zn", 0.3575, 0.8283, 0.5344], ["Zn", 0.0787, 0.2528, 0.5236], ["O", 0.9796, 0.5429, 0.6375], ["O", 0.8355, 0.3723, 0.5942], ["Zn", 0.8197, 0.9862, 0.6964], ["O", 0.4365, 0.9492, 0.7446]]}, "definitions": "The barrier for holes is the channel's valence edge less the insulator's, and that for electrons is the insulator's conduction edge less the channel's. By our own rule, the glass's valence edge passes over one filled level for every 20 anions, which in oxides usually puts it 0.2 to 0.7 eV under the highest, and with nitrogen can put it further. Its conduction edge passes over up to as many empty levels that are spread over fewer than ten atoms.", "notes_on_the_results": {"caveats": ["The channel has next to no gap in this calculation, and any that the real one has would lower the barrier for electrons."]}, "run_times": ["r²SCAN and HSE06 on the channel's crystal in our DFT code (8 atoms): 59 s on 16 vCPUs (AMD EPYC).", "melt, quench and vibrations of the glass with PET-MAD, 6 runs (115 atoms): 2,824 to 3,117 s each on 4 vCPUs (AMD EPYC).", "r²SCAN relaxation of the glass in our DFT code, 6 runs (115 atoms): 147 to 1,244 s each on 16 vCPUs (AMD EPYC, Intel Xeon).", "levels of the glass in our DFT code, once with HSE06 and twice with dielectric-dependent PBE0, 6 runs (115 atoms): 307 to 850 s each on 16 vCPUs (AMD EPYC, Intel Xeon).", "melt and quench of the insulator on the channel with PET-MAD, 10 runs (307 atoms): 701 to 1,965 s each on 16 vCPUs (AMD EPYC, Intel Xeon).", "r²SCAN relaxation of the stack in our DFT code, 10 runs (307 atoms): 619 to 1,756 s each on 16 vCPUs (AMD EPYC, Intel Xeon)."]}